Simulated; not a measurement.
{"formula": "La3Au4Zn2", "space_group": "Amm2", "property": "optical response and colour of a metal", "method": {"name": "r²SCAN", "program": "dft", "known_error": "In our tests on 21 metals, its reflectance near 633 nm missed the measured one by 4 percentage points in the median, but by 19 to 28 in copper, TiN and AuAl₂, and in an earlier test by 38 in VN."}, "notes": ["The spectrum is that of independent particles, without local fields or spin–orbit coupling. The free electrons' damping isn't calculated, but taken as 0.1 eV. The transitions between bands are smeared by 0.1 eV, and their lifetimes, which would smooth peaks and dips, are left out.", "A reflectance is a flat surface's at normal incidence, and the colour is that of its mirror reflection in daylight. They and ε are means over polarisations. The film is free-standing and has that mean ε, and the sunlight is AM1.5G. The sphere is far smaller than the wavelength, and a value for a range is a mean over photon energy.", "r²SCAN puts the filled d bands of Au too high, so any transitions from them begin too low, in a true metal by some tenths of an eV. r²SCAN misplaces the f levels of La, so the transitions from or to them are unreliable.", "The lowest plasmon is taken as the first energy at which ε₁ rises through zero with an ε₂ under 2, or under 5 if that zero is sharp. The strongest peak of energy loss can lie far higher. Over 8 eV ε₁ often grazes zero, so the plasmon can be many eV wide, and another zero could have counted. Its energy hasn't been tested against measurement."], "caution": "The crystal's structure or ground state is in some doubt; see the notes after the results.", "values": {"unscreened_plasma_energy_of_free_electrons_eV": 3.79, "least_unscreened_plasma_energy_over_polarisations_eV": 3.63, "polarisation_of_plasmon_and_onset": "none, as they are those of the mean ε", "lowest_plasmon_eV": 11.81, "interband_onset_eV": null, "reflectance_percent": {"450 nm": 44, "550 nm": 59, "633 nm": 66, "650 nm": 66}, "permittivity_at_633_nm": {"ε1": -10, "ε2": 17}, "interband_ε2": {"0.5 eV": 89, "0.75 eV": 48, "1 eV": 30, "1.25 eV": 20, "1.5 eV": 23, "2 eV": 15, "3 eV": 9.6, "5 eV": 6.8}, "plasmonic_quality_−ε1/ε2_at_633_nm": 0.61, "colour_CIELAB": {"L*": 81, "a*": 0, "b*": 13, "C*": 13}, "sunlight_absorbed_by_an_opaque_piece_percent": 38, "daylight_through_a_10_nm_film_percent": 32, "width_of_hyperbolic_range_eV": 0.0, "absorption_of_a_small_sphere_in_water_um2_per_um3": {"400 to 700 nm": 23, "700 to 1350 nm": 5.5}, "mean_interband_ε2_from_800_to_2500_nm": 37}, "structure": {"cell": {"a": 4.029, "b": 13.108, "c": 7.968}, "sites": [["La", "2a", 0, 0, 0], ["La", "4d", 0, 0.1924, 0.3803], ["Au", "2a", 0, 0, 0.6181], ["Au", "2b", 0.5, 0, 0.3237], ["Au", "4e", 0.5, 0.1768, 0.074], ["Zn", "4e", 0.5, 0.1238, 0.714]], "relaxed_in": "r²SCAN", "starting_structure": "a guess, made by putting other elements into another crystal's structure, and relaxing or resizing it with learned potentials"}, "ground_state": {"method": "r²SCAN", "program": "dft", "energy_above_hull_meV_per_atom": 36, "magnetic_order": "none"}, "notes_on_the_results": {"notes": ["The free electrons' plasma energy is 3.79 eV (4.0 along a, 3.6 along b and 3.8 along c). The mean ε₁ first rises through zero at 3.65 eV, but with an ε₂ of 7.1 that is too damped to count as a plasmon. The lowest zero that is sharp, or has little loss, is the plasmon at 11.81 eV.", "Up to 8 eV, the mean ε₂ of the transitions between bands has a local peak of 26 at 1.6 eV. It is already over 1 at 0.3 eV, the lowest energy that is looked at, so no onset is given. A clear window, in which it stays under 1 just above the plasmon, is looked for only where the plasmon lies under 5 eV.", "At 633 nm, depending on the polarisation, it reflects 67% along a, 65% along b and 66% along c, a contrast of 2 points.", "The absorption of a small sphere of it in water has no strong, clear peak between 0.5 and 5 eV, but rises to 61 μm² per μm³ by 5 eV. The sphere's plasmon needs ε₁ near −3.5 and a small ε₂.", "From 4.22 eV to 4.93 eV, ε₁ is negative for one polarisation and positive for another, and that is the widest of several such stretches. But to count as hyperbolic it has to be larger in size than ε₂ in both, and no such range is 0.05 eV wide. Within that stretch it comes nearest at 4.42 eV, where ε is 0.22 + 6.5i along a, 0.89 + 6.4i along b and −0.90 + 6.4i along c.", "The remaining notes are on the crystal's structure and ground state.", "The crystal lies 36 meV per atom above another structure of this formula, one from OQMD in space group C2/m."]}, "run_times": {"this_property": ["r²SCAN single point with independent-particle optics (9 atoms, 324 k-points, 166 bands, k·p interpolation between the k-points): 4.2 min on 4 vCPUs (Intel Xeon)."]}}